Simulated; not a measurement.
{"material": "perovskite SmScO₃, stress-free", "wanted": "its permittivity, soft modes and gap, as a capacitor's dielectric", "series": ["perovskite AScO₃, stress-free: A changes", "perovskite SmMO₃, stress-free: M changes"], "method": "Plane-wave PAW DFT in VASP 6.6.1 (a patched build, r10), at 0 K and without spin, in a neutral periodic cell, Sm₄Sc₄O₁₂. It has a cutoff of 600 eV, mostly the GW potentials, a correction for Pulay stress, and 16 k-points, moved a quarter of a step off Γ. The 4f shell of Sm is held in the core. The learned potential PET-MAD searched for distortions from 34 shaken starts, and PBEsol relaxed its lowest minimum. Each functional relaxed the atoms and the lattice itself, and went on downhill wherever a vibration at Γ was unstable, alone or with a strain, whose stiffness was taken from the learned potential. So only distortions with this cell's period were tried. Force constants are by central differences: along all 57 directions in PBEsol, and along the soft and polar ones (9 in r²SCAN+rVV10 and 9 in the LDA) in the others, with PBEsol's between the rest. Optical permittivities and Born charges are by perturbation theory, which VASP doesn't have for meta-GGAs. So each permittivity that is labelled r²SCAN+rVV10 has that functional's structure and forces, but PBEsol's optical part and Born charges on that structure. For fields of 1 MV/cm, the atoms are relaxed at fixed strain under the field's forces on their zero-field Born charges, with the symmetry that the field leaves. Gaps are on a finer mesh through Γ. A hybrid's is for the r²SCAN+rVV10 structure, as PBEsol's gap there plus the hybrid's change from it on a coarse mesh. The dielectric-dependent hybrid is PBE0 with its share of exact exchange set to 1 over PBEsol's mean optical permittivity there.", "definitions": "Permittivities are relative and at fixed strain, for one domain with classical ions at 0 K, and have no part from moving walls, hopping defects or carriers. a, b and c are the conventional axes of the ideal perovskite structure, as this cell deforms them. Where it shears them, values along a, b and c are along the three perpendicular directions that lie nearest to them. A mean is a third of the trace. A numerical range is for every force constant being 0.1 eV/Å² stiffer or softer, and a permittivity is given as over a value where a direction that carries a dipole is too flat to resolve. The permittivity between two fields is the change in electric displacement over the change in field, each applied to the relaxed cell. An axis's soft mode is the lowest transverse vibration that gives at least a tenth of the ions' permittivity along it, or else the one that gives most. Where several give about a tenth, a slight change in the forces can change which that is. A negative frequency is an imaginary one. A polar distortion is one that allows a polarisation which the ions on their ideal sites wouldn't, and may be only a dopant's off-centring. Shifts are from the nearest ideal sites, less the anions' mean shift. Their polarisation has no part from the electrons, and includes that of the atoms that move around a dopant or vacancy, which isn't ferroelectricity. Space groups hold within 0.012 Å, and coordinations are Hoppe's effective ones. A cell's framework is the bonds of the cations on Sc's sites, up to 1.3 times each one's mean length. The cell counts as its phase while it keeps most of the ideal framework's bonds, gains few others, and keeps roughly its shape, so it may be tilted, distorted, or rebuilt around a dopant.", "known_errors": ["Against measurements, where the first method is judged by marks that were set beforehand. In these checks alone, a cell with any polar distortion counts as having a 1/ε of 0, since none of the measured crystals is ferroelectric.", "1/ε of zirconates, hafnates, scandates and like perovskites at room temperature, in r²SCAN+rVV10, PBEsol and the LDA: 22 values are off by a mean 10%, 13% and 11%, or with signs −2.5%, −8% and −2.3% (mark 20%). That passes.", "1/ε between undoped oxides or their axes, in r²SCAN+rVV10, PBEsol and the LDA: 20 changes are off by 23%, 24% and 26% of their mean size (mark 50%); the sign is right in 20, 20 and 20 of 20 (mark 80%). That passes. Scored again afterwards, with each polar cell's own permittivity: 20 changes are off by 24%, 26% and 26% of their mean size; the sign is right in 20, 19 and 20 of 20.", "The permittivity in a field has no check against measurements for such oxides.", "Undoped oxides' soft modes at room temperature, in r²SCAN+rVV10, PBEsol and the LDA: 11 values are off by a mean 17%, 27% and 15%, or with signs −14%, −27% and −9% (mark 15%). That misses.", "Undoped oxides' lattice constants at room temperature, in r²SCAN+rVV10, PBEsol and the LDA: 12 values are off by a mean 0.2%, 0.3% and 1.2%, or with signs −0.2%, −0.3% and −1.2% (mark 0.5%). That passes.", "Undoped oxides' optical permittivity, which for the first method is PBEsol's on its structure, in r²SCAN+rVV10, PBEsol and the LDA: 7 values are off by a mean 15%, 16% and 15%, or with signs 15%, 16% and 15% (mark 10%). That misses.", "Undoped oxides' gaps, mostly optical ones, in HSE06, the dielectric-dependent hybrid, r²SCAN+rVV10, PBEsol and the LDA: 18 values are off by a mean 8%, 6%, 29%, 42% and 40%, or with signs −2.6%, 3.0%, −29%, −42% and −40% (mark 10%); 11 changes are off by 38%, 20%, 38%, 48% and 43% of their mean size (mark 50%); the sign is right in 10, 11, 10, 9 and 10 of 11 (mark 80%). That passes.", "A ferroelectric cell's permittivity is that of one frozen domain. So a dopant or strain that makes it more polar can lower it here, and yet raise it at room temperature, by bringing the Curie point nearer. No such permittivity has a check against measurements.", "A finer k-mesh moved a soft mode's force constant by up to 0.1 eV/Å² in rutile, anatase and SrTiO₃, which is about 3% of a permittivity of 100, and 30% of one of 1,000. Equivalent axes can differ by as much. Four cases were repeated whole on finer meshes, which moved their gaps by under 1%.", "In the first 63 repeats in Quantum ESPRESSO, with other potentials, PBEsol's 1/ε differed by a median 3%. Soft crystals differed more: KTaO₃'s permittivity was about 330 here and 2,500 there, and BaO's 109 and 75.", "The learned potential slightly favours polar forms. Of the first 135 cells that were searched again from another seed, two ended lower, by 1 and 4 meV per formula unit. "], "static_permittivity_along_a_b_c": {"r²SCAN+rVV10": [23.6, 23.6, 24.8], "PBEsol": [24.6, 24.6, 26.3], "LDA": [23.3, 23.3, 24.3]}, "mean_static_permittivity": {"r²SCAN+rVV10": 24.0, "PBEsol": 25.2, "LDA": 23.6}, "principal_static_permittivities": {"r²SCAN+rVV10": [21.7, 24.8, 25.4], "PBEsol": [22.6, 26.3, 26.6], "LDA": [21.4, 24.3, 25.2]}, "optical_permittivity_along_a_b_c": {"PBEsol on the r²SCAN+rVV10 structure": [4.98, 4.98, 4.73], "PBEsol": [4.98, 4.98, 4.72], "LDA": [5.0, 5.0, 4.74]}, "along c (the most polarisable axis in PBEsol)": {"static_permittivity's_numerical_range": {"r²SCAN+rVV10": [24.2, 25.4], "PBEsol": [25.7, 27.0], "LDA": [23.8, 24.8]}, "permittivity_between_fields_of_±1_MV_per_cm": {"r²SCAN+rVV10": 24.7, "PBEsol": 26.3, "LDA": 24.3}, "polarisation_gained_in_each_field_uC_per_cm2": {"r²SCAN+rVV10": [2.1, 2.1], "PBEsol": [2.24, 2.24], "LDA": [2.06, 2.06]}, "energy_stored_in_each_field_J_per_cm3": {"r²SCAN+rVV10": [1.04, 1.04], "PBEsol": [1.12, 1.12], "LDA": [1.03, 1.03]}}, "soft_mode_along_a_b_c_per_cm": {"r²SCAN+rVV10": [171, 171, 144], "PBEsol": [167, 167, 139], "LDA": [174, 174, 148]}, "its_share_of_the_ions'_permittivity": {"r²SCAN+rVV10": [0.28, 0.28, 0.56], "PBEsol": [0.28, 0.28, 0.56], "LDA": [0.28, 0.28, 0.55]}, "the_cell's_lowest_and_highest_optical_vibration_per_cm": {"PBEsol": [85, 659]}, "gap_eV": {"r²SCAN+rVV10": 4.98, "PBEsol": 4.43, "LDA": 4.41, "HSE06": 6.25, "dielectric-dependent hybrid": 6.53}, "dielectric-dependent_hybrid's_share_of_exact_exchange": 0.204, "space_group": {"r²SCAN+rVV10": "Pnma", "PBEsol": "Pnma", "LDA": "Pnma"}, "a_b_c_A": {"r²SCAN+rVV10": [3.984, 3.984, 3.971], "PBEsol": [3.971, 3.971, 3.961], "LDA": [3.94, 3.94, 3.919]}, "angles_deg": {"r²SCAN+rVV10": [90.0, 90.0, 92.6], "PBEsol": [90.0, 90.0, 92.7], "LDA": [90.0, 90.0, 92.7]}, "volume_per_formula_unit_A3": {"r²SCAN+rVV10": 62.96, "PBEsol": 62.39, "LDA": 60.77}, "mean_polar_shift_of_Sc_along_a_b_c_A": {"r²SCAN+rVV10": [0.0, 0.0, 0.0], "PBEsol": [0.0, 0.0, 0.0], "LDA": [0.0, 0.0, 0.0]}, "mean_angle_at_the_anions_that_join_octahedra_deg": {"r²SCAN+rVV10": 143.4, "PBEsol": 143.0, "LDA": 143.2}, "what_explains_them_in_r²SCAN+rVV10": {"by_element": {"Sm": {"mean_bond_A": 2.41, "shortest_bond_A": 2.289, "coordination": 6.3, "largest_shift_A": 0.36, "mean_PBEsol_born_charge_along_a_b_c_e": [4.09, 4.09, 3.59]}, "Sc": {"mean_bond_A": 2.096, "shortest_bond_A": 2.083, "coordination": 6.0, "largest_shift_A": 0.0, "mean_PBEsol_born_charge_along_a_b_c_e": [4.07, 4.07, 3.97]}, "O": {"largest_shift_A": 0.69, "mean_PBEsol_born_charge_along_a_b_c_e": [-2.72, -2.72, -2.52]}}, "framework's_bonds": {"ideal": 24, "lost": 0, "new": 0}, "valence_edge": {"over_the_mean_potential_at_the_oxygen_cores_eV": 121.52, "elements'_shares": {"O": 0.96}}, "conduction_edge": {"over_the_mean_potential_at_the_oxygen_cores_eV": 126.5, "elements'_shares": {"Sc": 0.8, "Sm": 0.11, "O": 0.09}}}, "wholly_in_r²SCAN+rVV10": {"method": "The same structure and force constants, with r²SCAN+rVV10's own optical permittivity and Born charges, from finite fields on a k-mesh of their own. In tests in PBEsol, such meshes made the optical permittivity 2 to 3% too low.", "static_permittivity_along_a_b_c": [22.9, 22.9, 24.1], "optical_permittivity_along_a_b_c": [4.56, 4.56, 4.33]}, "r²SCAN+rVV10_structure": {"cell_A": [[3.892, 3.892, 0.0], [4.074, -4.074, 0.0], [0.0, 0.0, -7.941]], "fractional_positions": {"Sm": "0.0168 0.9402 0.5000; 0.9832 0.0598 0.0000; 0.4832 0.4402 0.5000; 0.5168 0.5598 0.0000", "Sc": "0.0000 0.5000 0.7500; 0.0000 0.5000 0.2500; 0.5000 0.0000 0.7500; 0.5000 0.0000 0.2500", "O": "0.8844 0.5448 0.5000; 0.1156 0.4552 0.0000; 0.1949 0.1970 0.6896; 0.6156 0.0448 0.5000; 0.1949 0.1970 0.3104; 0.3844 0.9552 0.0000; 0.3051 0.6970 0.6896; 0.3051 0.6970 0.3104; 0.6949 0.3030 0.8104; 0.8051 0.8030 0.8104; 0.6949 0.3030 0.1896; 0.8051 0.8030 0.1896"}}, "run_times": ["a search with the learned potential PET-MAD, 3 runs (10 to 20 atoms): 29 to 123 s each on 16 vCPUs (AMD EPYC).", "PBEsol relaxation in VASP, 6 runs (10 to 20 atoms): 40 to 440 s each on 16 vCPUs (AMD EPYC, Intel Xeon).", "PBEsol forces on displaced atoms in VASP, 2 runs (20 atoms): 784 to 789 s each on 16 vCPUs (AMD EPYC).", "r²SCAN+rVV10 relaxation in VASP, 3 runs (10 to 20 atoms): 383 to 568 s each on 16 vCPUs (AMD EPYC).", "PBEsol permittivity and Born charges by perturbation theory in VASP, 2 runs (20 atoms): 832 to 840 s each on 16 vCPUs (AMD EPYC).", "r²SCAN+rVV10 forces on displaced atoms in VASP, 2 runs (20 atoms): 724 to 849 s each on 16 vCPUs (AMD EPYC).", "r²SCAN+rVV10 relaxation under constant forces in VASP (20 atoms): 546 s on 16 vCPUs (Intel Xeon).", "r²SCAN+rVV10 levels on a fine mesh in VASP (20 atoms): 396 s on 16 vCPUs (AMD EPYC).", "PBEsol relaxation under constant forces in VASP (20 atoms): 174 s on 16 vCPUs (AMD EPYC).", "PBEsol levels on a fine mesh in VASP, 4 runs (10 to 20 atoms): 36 to 229 s each on 16 vCPUs (AMD EPYC, Intel Xeon).", "LDA relaxation in VASP, 3 runs (10 to 20 atoms): 57 to 278 s each on 16 vCPUs (AMD EPYC).", "LDA forces on displaced atoms in VASP (20 atoms): 505 s on 16 vCPUs (AMD EPYC).", "LDA permittivity and Born charges by perturbation theory in VASP (20 atoms): 668 s on 16 vCPUs (AMD EPYC).", "LDA relaxation under constant forces in VASP (20 atoms): 99 s on 16 vCPUs (Intel Xeon).", "LDA levels on a fine mesh in VASP (20 atoms): 295 s on 16 vCPUs (AMD EPYC).", "HSE06 single point in VASP, 3 runs (10 to 20 atoms): 414 to 450 s each on 32 vCPUs (AMD EPYC).", "dielectric-dependent hybrid single point in VASP (20 atoms): 399 s on 32 vCPUs (AMD EPYC).", "r²SCAN+rVV10 permittivity and Born charges in finite fields in VASP (20 atoms): 1,036 s on 32 vCPUs (Intel Xeon)."]}